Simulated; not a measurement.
{"formula": "SmMnSi", "space_group": "P4/nmm", "property": "altermagnetism and spin splitting", "method": {"name": "r²SCAN", "program": "our DFT code", "known_error": "Its classing of a given order agreed with a second analysis for all 137 antiferromagnets in our tests, so it is as sure as the calculated order and structure."}, "notes": ["These values belong to the calculated collinear order, which may well not be the real one, and another order would have others.", "In the calculated order, spins are opposed in all of the Mn–Mn pairs at 2.89 Å and in none at 4.08 Å. The real crystal's pattern can be another.", "The class leaves out the moments of the 4f electrons that are held in the core, and so holds only while those have no order of their own.", "The remaining notes are on the crystal's structure and ground state.", "Sm is calculated as trivalent, with its 4f electrons held in the core, so their moment and levels are left out. Its PAW file is pslibrary's, regenerated with an added f projector that was set by agreement with VASP.", "r²SCAN can give a metal moments that are too large, or that the real one lacks, and can choose the wrong order.", "r²SCAN's large moments on Mn made several metals' volumes over 5% too large in our tests."], "structure": {"origin_choice": 2, "cell": {"a": 4.083, "c": 7.294}, "sites": [["Sm", "2c", 0.25, 0.25, 0.347], ["Mn", "2a", 0.75, 0.25, 0], ["Si", "2c", 0.25, 0.25, 0.7863]], "relaxed_in": "r²SCAN", "starting_structure": "a calculated one from the Materials Project"}, "values": {"is_altermagnet_without_4f_moments": false, "largest_spin_moment_within_a_sphere_without_4f_moments_μB": 3.69}, "ground_state": {"method": "r²SCAN", "program": "our DFT code", "energy_above_hull_meV_per_atom": 0, "magnetic_order_without_4f_moments": "antiferromagnetic"}, "notes_on_the_results": {"notes": ["It isn't an altermagnet, since an inversion takes one spin's atoms to the other's, which makes the two spins' bands the same at every k-point. None of the orders that were searched is one."]}}